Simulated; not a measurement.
{"formula": "Na2MnZr2Te6", "space_group": "C2/m", "property": "electric field gradients and quadrupole couplings", "method": {"name": "r²SCAN+rVV10", "program": "dft", "known_error": "In our tests on 74 crystals, none a known magnet or with a U, 83 quadrupole couplings lay typically 10% from the measured ones, but small ones can be far off, and in four salts with nearly degenerate d orbitals Fe's Mössbauer splittings were mostly 1.6 to 3 times too large."}, "notes": ["The gradients are for atoms at rest. Vzz is the tensor's principal value of largest size. A coupling is the size of eQVzz/h, for the isotope's tabulated quadrupole moment Q (Stone, IAEA, INDC(NDS)-0833, 2021). A site's number counts its element's sites in the structure's order.", "Spin–orbit coupling is left out, which can move the gradients at and beside Te. In our tests it moved some heavy elements' by next to nothing, and Bi's in Bi₂Se₃ by over half.", "The gradients are those of the magnetic state, whose order, uneven filling of the orbitals or slight distortion can give a site a gradient or an asymmetry that the structure's symmetry forbids. Where it makes a site's atoms differ, the largest is given. An NQR line leaves out the hyperfine field of that order, which would split it.", "The remaining notes are on the crystal's structure and ground state.", "The ground state's band edges weren't searched for again with spin–orbit coupling, so its gap with that may be too wide. The ground state's two gaps alone don't show whether spin–orbit coupling has inverted the bands.", "Without a U, the gap in r²SCAN+rVV10 of a compound with moments on an open d shell can be several times too narrow.", "With spin–orbit coupling a gap in r²SCAN+rVV10 is usually too narrow, unless the bands are inverted, so it needn't be nearer the real one than the gap without.", "r²SCAN+rVV10 can choose the wrong magnetic order, or give one to a crystal that really has none."], "values": {"sites": {"Na": {"Vzz_1e21_V_per_m2": 0.115, "asymmetry": 0.71, "Vzz_axis": "at 78° to its shortest bond (to Te)", "isotope": "23Na", "quadrupole_coupling_size_MHz": 0.289, "highest_NQR_line_MHz": 0.156}, "Mn": {"Vzz_1e21_V_per_m2": -0.77, "asymmetry": 0.56, "isotope": "55Mn", "quadrupole_coupling_size_MHz": 6.16, "highest_NQR_line_MHz": 1.75}, "Zr": {"Vzz_1e21_V_per_m2": -1.91, "asymmetry": 0.23, "isotope": "91Zr", "quadrupole_coupling_size_MHz": 8.15, "highest_NQR_line_MHz": 2.42}, "Te1": {"Vzz_1e21_V_per_m2": 3.29, "asymmetry": 0.48}, "Te2": {"Vzz_1e21_V_per_m2": 2.74, "asymmetry": 0.54}}}, "structure": {"cell": {"a": 7.146, "b": 12.432, "c": 7.848, "beta": 107.97}, "sites": [["Na", "4g", 0, 0.1663, 0], ["Mn", "2c", 0, 0, 0.5], ["Zr", "4h", 0, 0.3318, 0.5], ["Te", "4i", 0.2608, 0, 0.2775], ["Te", "8j", 0.2439, 0.1652, 0.7246]], "relaxed_in": "r²SCAN+rVV10", "starting_structure": "a calculated one from the Alexandria database"}, "ground_state": {"method": "r²SCAN+rVV10", "program": "dft", "energy_above_hull_meV_per_atom": 26, "magnetic_order": "antiferromagnetic"}, "run_times": {"this_property": ["r²SCAN+rVV10 single point with electric field gradients (22 atoms, 72 k-points, spin-polarised): 1.9 min on 16 vCPUs (Intel Xeon)."]}}